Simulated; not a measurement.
{"formula": "KCaF3", "space_group": "Pm-3m", "property": "spin–orbit splittings at the band edges", "method": {"name": "r²SCAN with spin–orbit coupling", "program": "dft", "known_error": "In our tests on 11 semiconductors with no atom heavier than tellurium, r²SCAN's split-off energies were typically 5% under the measured ones (in Carrier and Wei, arXiv:cond-mat/0403409), while its gaps are usually too narrow, and its spin splittings have had only one test against measurement (Sakano et al., arXiv:1205.3005)."}, "notes": ["The bands, and so the gap, were made self-consistent with spin–orbit coupling, with no atom moved.", "The crystal has an inversion, which with time reversal keeps every level twofold, so no band's spins are split.", "The remaining notes are on the crystal's structure and ground state.", "A real form can lie above another if it is made at high pressure or temperature. DFT can also misrank two forms, as r²SCAN puts rutile above anatase, and hcp Co above bcc.", "The gap of a halide in r²SCAN is typically 25 to 35% too narrow, by our tests."], "caution": "The crystal's structure or ground state is in some doubt; see the notes after the results.", "structure": {"cell": {"a": 4.416}, "sites": [["K", "1a", 0, 0, 0], ["Ca", "1b", 0.5, 0.5, 0.5], ["F", "3c", 0, 0.5, 0.5]], "relaxed_in": "r²SCAN", "starting_structure": "a calculated one from the Materials Project"}, "values": {"r²SCAN_gap_without_the_coupling_eV": 7.14, "r²SCAN_gap_with_the_coupling_eV": 7.13, "valence_top_at": "R", "conduction_bottom_at": "Γ", "valence_split_off_energy_eV": 0.031, "valence_spin_splitting_meV": 0, "valence_spin_splitting_coefficient_α_eV_Å": 0, "conduction_spin_splitting_meV": 0, "conduction_spin_splitting_coefficient_α_eV_Å": 0}, "measured": ["Measured on KCaF3 (Pnma): band gap 10.86 eV."], "ground_state": {"method": "r²SCAN", "program": "dft", "energy_above_hull_meV_per_atom": 30, "magnetic_order": "none"}, "notes_on_the_results": {"notes": ["Without the coupling, the valence edge at R is a threefold level. With it, the edge there is fourfold, counting spins, and a twofold level lies 31 meV lower, which is the split-off energy.", "Without the coupling, the conduction edge isn't a threefold level that lies clear of the other bands, so it gets no split-off energy.", "The remaining notes are on the crystal's structure and ground state.", "Another structure of this formula, one from the Materials Project in space group Pnma, lies 29 meV per atom below the crystal."]}, "run_times": {"this_property": ["r²SCAN+SOC single point with band energies (5 atoms, 5×5×5 k-mesh, with a search for the band edges over many further k-points): 5 s on 16 vCPUs (AMD EPYC)."]}}